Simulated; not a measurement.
{"formula": "RbPO3", "space_group": "Pnma", "property": "band gap", "method": {"name": "HSE06, without phonons or spin–orbit coupling, but for the values that name the coupling", "program": "dft"}, "notes": ["Coordinates of k are in the reciprocal axes of the conventional cell.", "The remaining notes are on the crystal's structure and ground state.", "A real form can lie above another if it is made at high pressure or temperature. DFT can also misrank two forms, as r²SCAN puts rutile above anatase, and hcp Co above bcc."], "values": {"band_gap_eV": 6.7, "gap_type": "direct", "valence_top_at": "Γ", "conduction_bottom_at": "Γ", "least_direct_gap_eV": 6.7, "band_gap_with_spin_orbit_eV": 6.7}, "structure": {"cell": {"a": 4.524, "b": 6.114, "c": 12.796}, "sites": [["Rb", "4c", 0.2228, 0.25, 0.0948], ["P", "4c", 0.3286, 0.25, 0.8248], ["O", "4c", 0.1718, 0.25, 0.7115], ["O", "8d", 0.229, 0.54, 0.3798]], "relaxed_in": "r²SCAN", "starting_structure": "a calculated one from the Materials Project"}, "ground_state": {"method": "r²SCAN", "program": "dft", "energy_above_hull_meV_per_atom": 12, "band_gap_eV": 5.61, "magnetic_order": "none"}, "notes_on_the_results": {"notes": ["The valence bands are as high at a point near k = (0.25, 0, 0), to within 0.01 eV.", "Spin–orbit coupling doesn't change the gap in r²SCAN on this structure, and so is taken not to change HSE06's.", "The remaining notes are on the crystal's structure and ground state.", "The crystal lies 12 meV per atom above another structure of this formula, a measured one (COD 2310557) in space group P2_1/c."], "on_the_method": {"known_error": "In our tests on 19 crystals other than halides to which it gave over 6 eV, HSE06 missed the measured gap, mostly an edge of absorption, by 0.65 eV on average, and was usually too narrow."}}, "run_times": {"this_property": ["HSE06 single point with band energies (20 atoms, 18 k-points, bands at 7 k-points): 16 s on 16 vCPUs (AMD EPYC).", "r²SCAN+SOC single point with band energies (20 atoms, 24 k-points, with a search for the band edges over many further k-points): 13 s on 16 vCPUs (AMD EPYC).", "Together these used 7.7 vCPU-minutes.", "Of these, the runs added for a study of the band edges with spin–orbit coupling (methods run: r²SCAN+SOC) used 3.5 vCPU-minutes.", "A calculation may also rest on runs that weren't added for it."]}}